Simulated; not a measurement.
{"formula": "CoHf3Se6", "space_group": "R-3", "property": "band gap", "method": {"name": "HSE06, without phonons or spin–orbit coupling", "program": "dft", "known_error": "In our tests HSE06 left no gap in two magnets that are measured to have one of about 1 eV or more."}, "notes": ["The calculation keeps the crystal's symmetry, so it could miss a gap that needs orbitals or charges to order, or atoms to pair.", "The remaining notes are on the crystal's structure and ground state.", "Without a U, r²SCAN can turn an insulating sulfide or selenide with moments into a metal, as r²SCAN did GaV₄S₈ in our tests, though most such metals had no gap in HSE06 either.", "r²SCAN can give a metal moments that are too large, or that the real one lacks, and can choose the wrong order.", "r²SCAN puts the magnetic metals Cr, Fe and Co too low in energy beside many of their compounds, so this crystal's energy above the hull may be too high."], "caution": "The crystal's structure or ground state is in some doubt; see the notes after the results.", "values": {"band_gap_eV": 0.0}, "structure": {"cell": {"a": 6.459, "c": 18.339}, "sites": [["Co", "3a", 0, 0, 0], ["Hf", "3b", 0, 0, 0.5], ["Hf", "6c", 0, 0, 0.1664], ["Se", "18f", -0.0001, 0.3325, 0.4129]], "relaxed_in": "r²SCAN", "starting_structure": "a guess, made by putting other elements into a known structure and scaling its cell"}, "ground_state": {"method": "r²SCAN", "program": "dft", "energy_above_hull_meV_per_atom": 89, "band_gap_eV": 0.0, "band_gap_with_spin_orbit_eV": 0.0, "magnetic_order": "antiferromagnetic", "kind_of_order_is_decided_in_this_method": false}, "notes_on_the_results": {"notes": ["The remaining notes are on the crystal's structure and ground state.", "The magnetic order is undecided, since the lowest states are too close to rank with confidence."]}, "run_times": {"this_property": ["HSE06 single point with band energies, 2 runs (20 atoms, 32 k-points, bands at 8 k-points, spin-polarised): 2.7 to 3.5 min each on 32 vCPUs (AMD EPYC).", "PBEsol+U single point, 2 runs (20 atoms, 8 k-points, spin-polarised): 16 to 20 s each on 4 vCPUs (AMD EPYC).", "PBEsol+U search for the lowest filling of the orbitals (20 atoms, 8 k-points, spin-polarised, light settings): 89 s on 4 vCPUs (AMD EPYC).", "Together these used 3.4 vCPU-hours."]}}